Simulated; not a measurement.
{"formula": "CdZn4Se5", "space_group": "I-4m2", "property": "Seebeck coefficient against doping and temperature", "of": {"carriers": "holes"}, "method": {"name": "Boltzmann equation at a constant relaxation time, on r²SCAN's bands with spin–orbit coupling", "program": "The DFT code and BoltzTraP2 26.3.1", "known_error": "In our only tests with gaps over 1 eV in r²SCAN, on three oxides and TiCoSb, whose gaps reach 2.2 eV, it fell short of all 14 measured coefficients, typically by a third. Our checks add no k-points between the lines that a note describes, so a value can occasionally be off by several times what they show, above all where many bands cross near an edge, as in a supercell."}, "notes": ["Each mass is that of one parabolic band with as many holes and the same conductivity or Seebeck coefficient.", "The values without an axis are for grains of all orientations side by side.", "While one sign of carrier conducts, the coefficient depends on how the relaxation time changes with energy, and not on its length. The second set of values has scattering in proportion to the density of states, which in doped crystals missed measurements by more, nearly always falling short, and sometimes had the wrong sign.", "Doping only moves the Fermi level in the static crystal's bands, which is crude at 10²¹ per cm³. Phonon drag and polarons are left out, and whether the crystal can be so doped or so heated isn't calculated.", "The remaining notes are on the crystal's structure and ground state.", "The gap in r²SCAN is typically 20 to 30% too narrow, by our tests."], "caution": "Some of these results are doubtful; see the notes after them.", "structure": {"cell": {"a": 4.057, "c": 28.986}, "sites": [["Cd", "2a", 0, 0, 0], ["Zn", "4e", 0, 0, 0.2019], ["Zn", "4e", 0, 0, 0.3944], ["Se", "2c", 0, 0.5, 0.25], ["Se", "4f", 0, 0.5, 0.0578], ["Se", "4f", 0, 0.5, 0.6537]], "relaxed_in": "r²SCAN", "starting_structure": "a calculated one from the Materials Project"}, "values": {"net_doping_per_cm3": [1e+18, 1e+19, 1e+20, 1e+21], "seebeck_coefficient_microvolt_per_K": {"300 K": [491, 302, 141, 37], "600 K": [604, 407, 219, 80], "900 K": [668, 470, 277, 124]}, "seebeck_coefficient_with_scattering_by_density_of_states_microvolt_per_K": {"300 K": [371, 190, 75, 8], "600 K": [511, 316, 146, 33], "900 K": [581, 386, 200, 60]}, "seebeck_coefficient_by_axis_microvolt_per_K": {"a": {"300 K": [488, 300, 146, 40], "600 K": [613, 416, 230, 84], "900 K": [677, 479, 286, 126]}, "c": {"300 K": [498, 305, 129, null], "600 K": [580, 383, 190, null], "900 K": [637, 439, 246, null]}}, "conductivity_over_relaxation_time_1e18_per_ohm_m_s": {"300 K": [0.037, 0.36, 3.3, 21], "600 K": [0.03, 0.3, 2.8, 21], "900 K": [0.026, 0.26, 2.5, 20]}, "conductivity_over_relaxation_time_by_axis_1e18_per_ohm_m_s": {"a": {"300 K": [0.039, 0.37, 3.4, 27], "600 K": [0.033, 0.33, 3.1, 26], "900 K": [0.03, 0.3, 2.9, 25]}, "c": {"300 K": [0.032, 0.32, 3.0, null], "600 K": [0.025, 0.24, 2.2, null], "900 K": [0.019, 0.18, 1.7, null]}}, "undoped_seebeck_coefficient_microvolt_per_K": {"900 K": -639}, "undoped_seebeck_coefficient_with_scattering_by_density_of_states_microvolt_per_K": {"900 K": -822}, "undoped_seebeck_coefficient_by_axis_microvolt_per_K": {"a": {"900 K": -608}, "c": {"900 K": -706}}, "undoped_conductivity_over_relaxation_time_1e18_per_ohm_m_s": {"900 K": 0.00051}, "undoped_conductivity_over_relaxation_time_by_axis_1e18_per_ohm_m_s": {"a": {"900 K": 0.00052}, "c": {"900 K": 0.00049}}, "undoped_carriers_of_each_sign_per_cm3": {"900 K": 2400000000000000.0}, "fermi_level_below_the_valence_band_top_eV": {"300 K": [-0.07, -0.01, 0.08, 0.27], "600 K": [-0.22, -0.1, 0.03, 0.26], "900 K": [-0.39, -0.21, -0.03, 0.24]}, "conductivity_mass_in_electron_masses": {"300 K": [0.77, 0.79, 0.86, 1.3], "600 K": [0.94, 0.94, 0.99, 1.4], "900 K": [1.1, 1.1, 1.1, 1.4]}, "seebeck_mass_in_electron_masses": {"300 K": [0.98, 1.0, 1.2, 1.2], "600 K": [1.2, 1.2, 1.2, 1.4], "900 K": [1.3, 1.3, 1.3, 1.6]}, "highest_power_factor_over_relaxation_time_1e10_W_per_m_K2_s": {"300 K": 6.6, "600 K": 15, "900 K": 31}, "doping_at_that_power_factor_per_cm3": {"300 K": 1e+20, "600 K": 3e+20, "900 K": 1e+21}, "seebeck_coefficient_at_that_power_factor_microvolt_per_K": {"300 K": 129, "600 K": 152, "900 K": 124}, "gap_of_these_bands_eV": 1.47}, "ground_state": {"method": "r²SCAN", "program": "dft", "energy_above_hull_meV_per_atom": 9, "magnetic_order": "none"}, "notes_on_the_results": {"notes": ["The bands have a gap of 1.47 eV, against a gap of 1.59 eV without spin–orbit coupling.", "The sums count the calculated bands' states within 1.2 eV of the band edges, with BoltzTraP2's limit on the Fermi function's argument (fd._FD_XMAX) set to 60. For the second set, our script finds the mean squared velocity at each energy in bins of 0.005 meV, on up to eight randomly shifted k-meshes.", "BoltzTraP2 interpolated the bands from 144 k-points that symmetry leaves distinct, and misses further points near the edges by about 2 meV. The crystal's lattice planes lie up to 14.5 Å apart, so each k-point near a band edge was put on a line of 12 across the zone, at right angles to those planes. As a check, the sums were repeated with lines of half as many, and with a Fourier series that is smoother from one line to the next, each time with other random shifts. That changes the given tables of Seebeck coefficients and conductivities by 5% or less, with a coefficient's size taken as at least 86 μV/K and at most 500. Any that it changes by over 5%, or doesn't give, is null, as is an axis's coefficient wherever its conductivity is. So is any mass or power factor that rests on one, or itself changes by over 10%, or whose best doping isn't settled.", "The undoped values hang on the gap, and the coefficient above all on the assumption that electrons and holes have the same relaxation time. At 900 K they hold only for a perfect crystal, since a real one's defects can outnumber so few carriers. At 300 and 600 K so few carriers cross the gap that they aren't given.", "The highest power factor is sought among the dopings of 10¹⁷ to 10²¹ per cm³ that give the coefficient the carriers' own sign, and leave the Fermi level within 0.5 eV of the gap. At 900 K it is still rising at one of those limits.", "The remaining notes are on the crystal's structure and ground state.", "Learned potentials relaxed some other structures of this formula and put them higher, and DFT didn't calculate them, so one may still be lower."]}, "run_times": {"this_property": ["r²SCAN+SOC single point with band energies, 2 runs (10 atoms, 49 k-points): 25 s (bands at 30 k-points) and 27 s (bands at 46 k-points) on 16 vCPUs (AMD EPYC).", "r²SCAN+SOC single point with band energies, 2 runs (10 atoms, 49 k-points): 36 s (bands at 7 k-points) and 3.1 min (bands at 91 k-points) on 4 vCPUs.", "BoltzTraP2, band interpolation and Boltzmann transport, 3 runs (10 atoms, 16 bands): from 17 s (88 irreducible k-points) to 19 s (144 irreducible k-points) on 4 vCPUs (AMD EPYC), summing to 53 s.", "Together these used 32 vCPU-minutes."]}}